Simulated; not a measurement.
{"material": "amorphous Al₄₃Si₃₄Y₂₃ oxide", "family": "silicate, aluminate and oxynitride glasses", "design": {"Al": 43, "Mg": 0, "Sr": 0, "La": 0, "Y": 23, "Sc": 0, "Ta": 0, "Ti": 0, "nitrogen": 0}, "nominal_atomic_percent": {"Al": 16.11, "Si": 12.73, "Y": 8.61, "O": 62.55}, "method": "A learned potential (a NEP fitted to r²SCAN) cooled 16 melts of about 400 atoms from 3586 K at 7 K/ps in LAMMPS. Anions were kept from pairing in the melts, and any percentage of N in the name is of the anions. The densities and neighbours are the potential's, at 300 K, over the 16 that stayed amorphous. The mean coordination counts the anions around a cation, which lie within 2.4 Å of Al, 2.1 Å of Si and 3 Å of Y. The neighbours are counted in the same way. The rest are means over small cells, which the potential quenched faster. r²SCAN in the DFT code relaxed the atoms without spin, in a cell whose volume the potential had set, and HSE06 was run on the result. A gap lies between a cell's highest filled and lowest empty levels at Γ, so tail and defect states count. The formation energy is from the elements' crystals and O₂ and N₂ molecules, with no correction. The quench is many orders of magnitude faster than any real melt's, and the glass has no hydrogen or pores, so a deposited film may be denser or lighter. This composition may crystallise or unmix when it is really melted.", "check_against_measurements": {"summary": "This method's density was compared with 56 measurements on bulk silicate, aluminate and oxynitride glasses, of which 23 were new after the potential's last refit. It was 4% low on average and 11% low at worst, in the only glass with Ta, and a change between two glasses was off by 3.7% (root mean square). Only one glass had Ti, and every one with nitrogen also had Mg, Sr, Sc, Y or La. The number density is the same quantity over the known mean mass, so it has the same errors. No deposited film was compared, and nor was any gap, formation energy or coordination number.", "properties": {"density": {"bar": "met", "least_change_taken_as_resolved": "8%"}, "number density": {"bar": "met", "least_change_taken_as_resolved": "8%"}}}, "density_g_per_cm3": {"mean": 3.255, "standard_error": 0.01}, "atoms_per_nm3": {"mean": 76.615, "standard_error": 0.247}, "mean_coordination": {"mean": 4.729, "standard_error": 0.01}, "formation_energy_ev_per_atom": {"mean": -3.219, "standard_error": 0.009}, "r2scan_gap_ev": {"mean": 4.487, "standard_error": 0.111}, "hse06_gap_ev": {"mean": 5.558, "standard_error": 0.109}, "each_glass_density_g_per_cm3": [3.26, 3.204, 3.273, 3.259, 3.182, 3.21, 3.278, 3.249, 3.266, 3.341, 3.256, 3.194, 3.27, 3.276, 3.256, 3.309], "neighbours": {"Al": {"O": {"number": 4.27, "distance_angstrom": 1.801}}, "Si": {"O": {"number": 4.01, "distance_angstrom": 1.635}}, "Y": {"O": {"number": 6.649, "distance_angstrom": 2.385}}}, "small_cells": {"asked": 6, "relaxed": 6, "with_hse06": 6, "whose_relaxation_ended_early": 0, "with_crystalline_order": 0}, "run_times": ["a learned potential's quench at 7 K/ps in LAMMPS, 4 melts to a run, 4 runs (398 to 403 atoms): 3,809 to 3,970 s each on 4 vCPUs (AMD EPYC).", "a learned potential's quench of 6 small cells in LAMMPS (80 atoms): 246 s on 4 vCPUs (AMD EPYC).", "r²SCAN relaxation, 6 runs (80 to 83 atoms): 24 to 79 s each on 16 vCPUs (AMD EPYC, Intel Xeon).", "r²SCAN single point, 6 runs (80 to 83 atoms): 5 to 13 s each on 16 vCPUs (AMD EPYC, Intel Xeon).", "HSE06 single point, 6 runs (80 to 83 atoms): 11 to 19 s each on 16 vCPUs (AMD EPYC)."]}